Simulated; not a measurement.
{"step": "Al(CH3CH(CH2)CH3)F2* → Al(CH3CH(CH2)CH3)F* + F*", "abbreviations": {"CH3CH(CH2)CH3": "isobutyl, C4H9"}, "face": "Al₃Ti(110)", "about": "Part of a network of reactions for the thermal atomic layer deposition of Al3Ti on itself. The slab was cut from the crystal at rev-vdW-DF2's lattice (a = 3.833, c = 8.610 Å), and is 8.1 Å thick, with its lowest 57% of atoms held and Al outermost. In rev-vdW-DF2 it had the lowest surface energy of 23 endings of 9 low-index faces that aren't polar, each in its smallest cell, at chemical potentials midway between those of the film's equilibria with its two neighbouring solids. In rev-vdW-DF2's tests of this slab with Cl, CO and an adatom, a finer k-mesh than the energies' moved an energy of adsorption by up to 0.03 eV (1.9%), a wider cell (where the site was the same) by 0.007 eV (0.5%), and more held layers by 0.07 eV (4.5%), where the percentages are of those energies' mean size.", "method": "Plane-wave PAW DFT in our DFT code. rev-vdW-DF2 made the structures and vibrations, from starts that learned potentials proposed, and r²SCAN+rVV10, optB88-vdW and RPBE are single points on those structures. optB88-vdW is close kin to rev-vdW-DF2, so their agreement shows little, and RPBE has no dispersion, so it binds large fragments too weakly. A star marks what is adsorbed. Each fragment is alone in its cell on a clean face, where a film that grows is crowded and rough. Energies are electronic, with no zero-point energy unless they say so. The slab is Al66Ti18, with its lowest 48 atoms held, in a cell of 1.40 nm² by 27.5 Å, with a dipole correction. Its k-mesh is 2×2 shifted for structures and 3×3 shifted for energies, which are extrapolated from a Gaussian smearing of 0.2 eV. Each energy had a search for lower electronic states. rev-vdW-DF2's also tested for a magnet, and the other methods have spin only where it found one. Wavenumbers are with the slab held still, so by the reduced mass the stretch of a bond to one of its atoms is too low, by up to about half where that atom is much the lighter. Reactants and products are each at their lowest found, and apart, from runs that aren't among those timed here. Free molecules and solids were relaxed in rev-vdW-DF2 too, in cells and meshes of their own, and each method has one cutoff for them and the slab. Atoms count as bonded within 1.22 times the sum of their covalent radii plus 0.1 Å, and hollows of different stacking aren't told apart.", "search": "The learned potential PET-MAD began 18 scans and 40 guesses with the bonds half made, and refined the lowest, which it also tried at 24 other places. Another learned potential climbed from 32 copies of the lowest tops. DFT tried 3 of the lowest paths, and a lower one may exist. Moves between sites and conformers are taken to be faster than the step. One calculator jumped between all these structures, which is the likely cause of any warning on its trajectory's energy.", "known_errors": ["Against 15 barriers of small molecules on Ru, Rh, Ir and NiAl, derived from measurements (three are those of functionals that match molecular beams, one of them RPBE), the mean absolute error was 0.41 eV (46% of the mean size) in rev-vdW-DF2, 0.50 (55%) in r²SCAN+rVV10, 0.35 (39%) in optB88-vdW and 0.16 (18%) in RPBE. On average rev-vdW-DF2 put the 7 from the gas 0.56 eV (77%) too low, the 5 splittings on the surface 0.29 eV (31%) too low and the 3 recombinations 0.28 eV (22%) too high. In rev-vdW-DF2, 29 differences between them of over 0.2 eV (0.87 on average) were 58% off, and 86% had the right sign. So rev-vdW-DF2 missed our pass mark (0.2 eV and 25%, with differences under 50% off and 85% right in sign). RPBE met it. Trends between faces are barely tested. No measured case had a halogen, a precursor or a large ligand, or was on Mo or a silicide.", "In all 26 whole reactions that were checked against tabulated enthalpies (of metal halides, carbonyls and RuO₄), all four methods put the way from the gaseous precursor to the film too far uphill, by a mean 1.6 to 1.9 eV a molecule (47% to 57% of the mean size). Their spread doesn't show this error, and how it's shared among the steps is unknown.", "A random 162 steps were searched again on PET-MAD alone, about three times as hard and from another seed. In rev-vdW-DF2 its top was over 0.1 eV lower (about 14% of a typical barrier) in 24, and that much higher in 11. Only 10 of the lower ones were converged saddles that lead to the products, and those were at most 0.5 eV lower.", "As a test of the program alone, VASP made r²SCAN+rVV10 single points on the same structures for 1099 steps of smaller fragments without spin. Its barriers differed from our DFT code's by a mean 0.004 eV (0.6% of their mean size), and by at most 0.03."], "outcome": "The top is a saddle that was converged on DFT's forces, with a negative curvature along its mode. DFT relaxations from its two sides gave the structures before and after it. Those could stop at 0.05 eV/Å, so either may be a shelf and no true minimum.", "top_above_the_reactants_eV": {"rev-vdW-DF2": 0.61, "r²SCAN+rVV10": 0.7, "optB88-vdW": 0.63, "RPBE": 0.53, "range": "0.17 eV, 28% of their mean size (0.09 eV without RPBE)"}, "top_above_the_free_molecule_eV": {"rev-vdW-DF2": -1.38, "r²SCAN+rVV10": -1.52, "optB88-vdW": -1.42, "RPBE": -0.53, "range": "0.99 eV, 82% of their mean size (0.14 eV without RPBE)", "signs": "agree"}, "reaction_energy_eV": {"rev-vdW-DF2": 0.46, "r²SCAN+rVV10": 0.49, "optB88-vdW": 0.49, "RPBE": 0.4, "range": "0.09 eV, 20% of their mean size (0.03 eV without RPBE)", "signs": "agree"}, "rates": {"about": "By transition-state theory, at kT/h over the highest in free energy of the top and the two sides, with no tunnelling, diffusion or count of equivalent paths. Where two fragments meet, a constant is per site, and is to be multiplied by both coverages. The adsorbate's atoms vibrate harmonically on a rigid slab, with imaginary modes and those under 50 cm⁻¹ raised to that, which understates the entropy of what is loosely bound.", "°C": [200, 300, 400], "forward": {"rev-vdW-DF2_zero_point_change_to_the_top_eV": -0.02, "rev-vdW-DF2_prefactor_over_the_top_at_300_°C_per_s": "1.0e+13", "log10_rate_constant_per_s": {"rev-vdW-DF2": [6.7, 7.8, 8.6], "r²SCAN+rVV10": [5.7, 7.0, 7.9], "optB88-vdW": [6.5, 7.7, 8.5], "RPBE": [7.5, 8.5, 9.2], "range": [1.8, 1.5, 1.3], "range_without_RPBE": [1.0, 0.8, 0.7]}}, "backward": {"rev-vdW-DF2_zero_point_change_to_the_top_eV": 0.0, "rev-vdW-DF2_prefactor_over_the_top_at_300_°C_per_s": "5.0e+12", "log10_rate_constant_per_s": {"rev-vdW-DF2": [11.0, 11.3, 11.6], "r²SCAN+rVV10": [10.5, 10.9, 11.2], "optB88-vdW": [11.2, 11.5, 11.7], "RPBE": [11.3, 11.5, 11.7], "range": [0.8, 0.6, 0.5], "range_without_RPBE": [0.7, 0.6, 0.5]}}, "from_the_gas": {"about": "Of an ideal gas that is trapped at every collision, and then either leaves or takes this step, on 15 sites a nm².", "collisions_per_site_and_s_at_10_Pa": [7300.0, 6600.0, 6100.0], "log10_chance_per_collision": {"rev-vdW-DF2": [0.0, 0.0, 0.0], "r²SCAN+rVV10": [0.0, 0.0, 0.0], "optB88-vdW": [0.0, 0.0, 0.0], "RPBE": [-0.2, -0.8, -1.3], "range": [0.2, 0.8, 1.3], "range_without_RPBE": [0.0, 0.0, 0.0]}}}, "in_rev-vdW-DF2": {"apart": {"Al(CH3CH(CH2)CH3)F2*": "Al to 4 Al and 1 Ti; F to 1 Al (×2)", "Al(CH3CH(CH2)CH3)F*": "Al to 4 Al and 1 Ti; F to 1 Al", "F*": "F to 2 Al"}, "along_the_path": {"before": {"eV_against_the_top_on_the_structures_mesh": -0.6, "parting_Al1–F15_Å": 1.87, "bonded": "Al to 4 Al and 1 Ti; F to 1 Al (×2)"}, "top": {"eV_against_the_top_on_the_structures_mesh": 0.0, "parting_Al1–F15_Å": 3.1, "bonded": "Al to 4 Al and 1 Ti; F to 1 Al (×2)"}, "after": {"eV_against_the_top_on_the_structures_mesh": -0.12, "parting_Al1–F15_Å": 3.54, "bonded": "Al to 4 Al and 1 Ti; F to 2 Al; F to 1 Al"}}, "at_the_top": {"bonds_to_the_slab_Å": {"Al1–Ti(s)": [2.69], "Al1–Al(s)": [2.79, 2.86, 2.98, 3.09], "F15–Al(s)": [1.77], "F16–Al(s)": [1.88]}, "own_bonds_Å": {"Al1–C2": 1.98, "C2–C5": 1.54, "C5–C7": 1.53, "C5–C11": 1.53, "Al1–F16": 1.88}, "bader_charge_e": -1.46, "bader_charges_e": {"Al1": 1.19, "C2": -0.68, "C5": 0.08, "C7": 0.03, "C11": 0.02, "F15": -0.94, "F16": -0.97}, "work_function_eV": {"clean": 4.3, "with_it": 4.42}, "d_band_centre_of_the_bonded_atoms_when_clean_eV": 1.23, "largest_move_of_a_slab_atom_Å": 0.14, "wavenumbers_cm-1": "125i 13 32 64 77 102 105 118 173 186 216 240 271 306 352 369 419 436 458 632 650 797 893 927 935 990 1042 1137 1154 1176 1302 1307 1346 1364 1387 1422 1437 1447 1448 2825 2898 2905 2926 2941 2964 2988 2993 2993", "structure_Å": "Al1 0.00 0.00 1.41; C2 0.84 0.61 3.09; H3 0.81 1.72 3.09; H4 0.24 0.30 3.97; C5 2.30 0.12 3.25; H6 2.81 0.21 2.27; C7 3.08 0.98 4.25; H8 4.12 0.63 4.35; H9 3.10 2.03 3.93; H10 2.61 0.94 5.25; C11 2.33 -1.35 3.66; H12 1.77 -1.99 2.96; H13 3.36 -1.74 3.70; H14 1.88 -1.48 4.66; F15 -2.25 2.13 1.58; F16 -1.23 -1.35 1.86; Ti(s) 0.04 0.17 -1.27; Al(s) -1.42 -2.03 0.11; Al(s) 1.41 2.33 -0.04; Al(s) 1.41 -2.00 -0.08; Al(s) -1.33 2.30 0.08"}}, "notes": ["No barrier was sought between the gas and its adsorbed state."], "run_times": ["a search for a fragment's poses with the learned potential PET-MAD (100 atoms): 1,028 s on 16 vCPUs (Intel Xeon).", "a search for a step's saddles with the learned potential PET-MAD (100 atoms): 633 s on 16 vCPUs (AMD EPYC).", "rev-vdW-DF2 search for a saddle and its ends in our DFT code, with the learned potential PET-MAD choosing the steps (100 atoms): 635 s on 16 vCPUs (AMD EPYC).", "rev-vdW-DF2 relaxation of a slab in our DFT code (84 atoms): 22 s on 16 vCPUs (AMD EPYC).", "rev-vdW-DF2 single point on a slab in our DFT code, with a search for lower electronic states, 3 runs (84 to 100 atoms): 15 to 220 s each on 16 vCPUs (AMD EPYC).", "r²SCAN+rVV10 single point on a slab in our DFT code, with a search for lower electronic states, 2 runs (84 to 100 atoms): 85 to 226 s each on 16 vCPUs (AMD EPYC, Intel Xeon).", "optB88-vdW single point on a slab in our DFT code, with a search for lower electronic states, 2 runs (84 to 100 atoms): 29 to 106 s each on 16 vCPUs (AMD EPYC).", "RPBE single point on a slab in our DFT code, with a search for lower electronic states, 2 runs (84 to 100 atoms): 21 to 121 s each on 16 vCPUs (AMD EPYC, Intel Xeon).", "searches for saddles and their ends with a learned potential, and not DFT (100 atoms): 40 s on one shared H100.", "rev-vdW-DF2 force constants of an adsorbate by finite differences in our DFT code, 3 runs (100 atoms): 439 to 846 s each on 16 vCPUs (AMD EPYC, Intel Xeon)."]}